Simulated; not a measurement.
{"formula": "Ag2S3", "space_group": "Fdd2", "property": "Seebeck coefficient against doping and temperature", "of": {"carriers": "electrons"}, "method": {"name": "Boltzmann equation at a constant relaxation time, on r²SCAN's bands with spin–orbit coupling and without rVV10", "program": "The DFT code and BoltzTraP2 26.3.1", "known_error": "In our tests on 18 doped crystals with gaps under 1 eV in r²SCAN, it missed 76 measured coefficients by 24 μV/K in the median, and nine in ten by under 100. Our checks add no k-points between the lines that a note describes, so a value can occasionally be off by several times what they show, above all where many bands cross near an edge, as in a supercell."}, "notes": ["Each mass is that of one parabolic band with as many electrons and the same conductivity or Seebeck coefficient. Those are of the electrons alone, and count the undoped crystal's own among them.", "The values without an axis are for grains of all orientations side by side.", "While one sign of carrier conducts, the coefficient depends on how the relaxation time changes with energy, and not on its length. The second set of values has scattering in proportion to the density of states, which in doped crystals missed measurements by more, nearly always falling short, and sometimes had the wrong sign.", "Doping only moves the Fermi level in the static crystal's bands, which is crude at 10²¹ per cm³. Phonon drag and polarons are left out, and whether the crystal can be so doped or so heated isn't calculated.", "The remaining notes are on the crystal's structure and ground state.", "r²SCAN+rVV10 puts Cu's and Ag's filled d levels too high, so such a compound's gap is typically 0.6 to 1.1 eV too narrow, and can close."], "caution": "Some of these results are doubtful; see the notes after them.", "values": {"net_doping_per_cm3": [1e+18, 1e+19, 1e+20, 1e+21], "seebeck_coefficient_microvolt_per_K": {"300 K": [-521, -326, -157, -63], "600 K": [-648, -450, -262, -114], "900 K": [-578, -518, -325, -151]}, "seebeck_coefficient_with_scattering_by_density_of_states_microvolt_per_K": {"300 K": [-446, -252, -82, 4], "600 K": [-553, -356, -168, -33], "900 K": [-212, -420, -233, -74]}, "seebeck_coefficient_by_axis_microvolt_per_K": {"a": {"300 K": [-514, -318, -147, -52], "600 K": [-631, -434, -245, -96], "900 K": [-529, -496, -304, -129]}, "b": {"300 K": [-522, -327, -153, -59], "600 K": [-639, -442, -252, -102], "900 K": [-605, -503, -309, -132]}, "c": {"300 K": [-556, -364, -209, -89], "600 K": [-713, -515, -324, -159], "900 K": [-638, -581, -386, -202]}}, "conductivity_over_relaxation_time_1e18_per_ohm_m_s": {"300 K": [0.044, 0.43, 3.9, 26], "600 K": [0.032, 0.32, 3.0, 22], "900 K": [0.028, 0.24, 2.3, 19]}, "conductivity_over_relaxation_time_by_axis_1e18_per_ohm_m_s": {"a": {"300 K": [0.071, 0.7, 6.0, 34], "600 K": [0.047, 0.46, 4.3, 28], "900 K": [0.039, 0.32, 3.1, 23]}, "b": {"300 K": [0.046, 0.46, 4.1, 25], "600 K": [0.033, 0.32, 3.0, 21], "900 K": [0.026, 0.23, 2.2, 17]}, "c": {"300 K": [0.014, 0.14, 1.4, 18], "600 K": [0.016, 0.16, 1.6, 17], "900 K": [0.019, 0.16, 1.6, 16]}}, "undoped_seebeck_coefficient_microvolt_per_K": {"600 K": 128, "900 K": 140}, "undoped_seebeck_coefficient_with_scattering_by_density_of_states_microvolt_per_K": {"600 K": 619, "900 K": 478}, "undoped_seebeck_coefficient_by_axis_microvolt_per_K": {"a": {"600 K": 210, "900 K": 221}, "b": {"600 K": null, "900 K": null}, "c": {"600 K": 236, "900 K": 111}}, "undoped_conductivity_over_relaxation_time_1e18_per_ohm_m_s": {"600 K": 0.00035, "900 K": 0.016}, "undoped_conductivity_over_relaxation_time_by_axis_1e18_per_ohm_m_s": {"a": {"600 K": 0.00057, "900 K": 0.026}, "b": {"600 K": 0.00028, "900 K": 0.013}, "c": {"600 K": 0.0002, "900 K": 0.011}}, "undoped_carriers_of_each_sign_per_cm3": {"600 K": 4500000000000000.0, "900 K": 2.5e+17}, "fermi_level_above_the_conduction_band_bottom_eV": {"300 K": [-0.09, -0.03, 0.05, 0.19], "600 K": [-0.25, -0.13, -0.01, 0.16], "900 K": [-0.45, -0.27, -0.09, 0.12]}, "conductivity_mass_in_electron_masses": {"300 K": [0.65, 0.65, 0.73, 1.1], "600 K": [0.89, 0.89, 0.94, 1.3], "900 K": [1.2, 1.2, 1.2, 1.5]}, "seebeck_mass_in_electron_masses": {"300 K": [1.2, 1.3, 1.4, 2.1], "600 K": [1.7, 1.7, 1.7, 2.1], "900 K": [1.9, 1.9, 1.9, 2.1]}, "highest_power_factor_over_relaxation_time_1e10_W_per_m_K2_s": {"300 K": 11, "600 K": 30, "900 K": 43}, "doping_at_that_power_factor_per_cm3": {"300 K": 4e+20, "600 K": 6e+20, "900 K": 8e+20}, "seebeck_coefficient_at_that_power_factor_microvolt_per_K": {"300 K": -94, "600 K": -141, "900 K": -164}, "with_a_coefficient_of_at_least_100_microvolt_per_K": {"highest_power_factor_over_relaxation_time_1e10_W_per_m_K2_s": {"300 K": 11}, "doping_at_that_power_factor_per_cm3": {"300 K": 3e+20}, "seebeck_coefficient_at_that_power_factor_microvolt_per_K": {"300 K": -102}}, "gap_of_these_bands_eV": 1.0}, "structure": {"cell": {"a": 12.162, "b": 16.744, "c": 4.385}, "sites": [["Ag", "16b", 0.049, 0.2071, 0], ["S", "8a", 0, 0, 0.3305], ["S", "16b", 0.1077, 0.0624, 0.0461]], "relaxed_in": "r²SCAN+rVV10", "starting_structure": "a calculated one from the Alexandria database"}, "ground_state": {"method": "r²SCAN+rVV10", "program": "dft", "energy_above_hull_meV_per_atom": 113, "magnetic_order": "none"}, "notes_on_the_results": {"notes": ["The undoped crystal's own electrons and holes change the coefficient by 10 μV/K or more up to 10¹⁸ per cm³ at 900 K, and the second set's often at heavier doping and lower temperature too. Those values hang on the gap, and on giving electrons and holes the same relaxation time. r²SCAN usually makes a gap too narrow. HSE06 gives these bands a gap of 1.71 eV.", "The bands have a gap of 1.00 eV, against a gap of 1.00 eV without spin–orbit coupling.", "Within 0.3 eV of their bottom, the conduction bands have minima at a point near k = (0, 0, 0.17) (2 valleys), at the zone-boundary point k = (1, 0, 0) (one valley, 0.07 eV higher), at the zone-boundary point k = (1, 0, 0) (one valley, 0.10 eV higher) and at a point near k = (0.51, 0.99, 0.22) (4 valleys, 0.20 eV higher). Here k is in the reciprocal axes of the conventional cell. Valleys with a barrier of under 15 meV between them count as one. Where two bands cross, the interpolation can make the crossing look like a valley.", "The sums count the calculated bands' states within 1.2 eV of the band edges, with BoltzTraP2's limit on the Fermi function's argument (fd._FD_XMAX) set to 60. For the second set, our script finds the mean squared velocity at each energy in bins of 0.005 meV, on up to eight randomly shifted k-meshes.", "BoltzTraP2 interpolated the bands from 544 k-points that symmetry leaves distinct, and misses further points near the edges by about 1 meV. The crystal's lattice planes lie up to 8.4 Å apart, so each k-point near a band edge was put on a line of 12 across the zone, at right angles to those planes. As a check, the sums were repeated with lines of half as many, and with a Fourier series that is smoother from one line to the next, each time with other random shifts. That changes the given tables of Seebeck coefficients and conductivities by 5% or less, with a coefficient's size taken as at least 86 μV/K and at most 500. Any that it changes by over 5%, or doesn't give, is null, as is an axis's coefficient wherever its conductivity is. So is any mass or power factor that rests on one, or itself changes by over 10%, or whose best doping isn't settled.", "The undoped values hang on the gap, and the coefficient above all on the assumption that electrons and holes have the same relaxation time. At 600 K they hold only for a perfect crystal, since a real one's defects can outnumber so few carriers. At 300 K so few carriers cross the gap that they aren't given.", "The highest power factor is sought among the dopings of 10¹⁷ to 10²¹ per cm³ that give the coefficient the carriers' own sign, and leave the Fermi level within 0.5 eV of the gap. At 300 K its coefficient is under 100 μV/K in size, so the carriers' own conduction of heat would leave a poor thermoelectric."]}, "run_times": {"this_property": ["r²SCAN single point, 2 runs (10 atoms): 8 s (48 k-points) and 15 s (180 k-points) on 4 vCPUs (AMD EPYC).", "r²SCAN single point with band energies, 4 runs (10 atoms, 48 k-points): from 8 s (bands at 17 k-points) to 19 s (bands at 60 k-points) on 4 vCPUs (AMD EPYC), summing to 46 s.", "r²SCAN+SOC single point with band energies, 3 runs (10 atoms, 48 k-points): from 18 s (bands at 55 k-points) to 31 s (bands at 115 k-points) on 16 vCPUs, summing to 69 s.", "r²SCAN+SOC single point with band energies, 2 runs (10 atoms, 48 k-points, bands at 182 k-points): 6.1 to 6.7 min each on 16 vCPUs (Intel Xeon).", "BoltzTraP2, band interpolation and Boltzmann transport, 3 runs (10 atoms, 14 bands): from 13 s (544 irreducible k-points) to 20 s (374 irreducible k-points) on 4 vCPUs (AMD EPYC), summing to 50 s.", "BoltzTraP2, band interpolation and search for valleys (10 atoms, 14 bands, 186 irreducible k-points): 4 s on 4 vCPUs (AMD EPYC).", "Together these used 3.9 vCPU-hours."]}}